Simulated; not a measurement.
{"formula": "CaPbF6", "space_group": "Fm-3m", "property": "point defect", "of": {"defect": "Gd on Ca's site"}, "method": {"name": "r²SCAN supercell at one k-point, searched from several starting structures in PBEsol, corrected for its size, and set against HSE06's band edges, with the 4f electrons of Gd held in the core, as many as Gd³⁺ has", "program": "VASP 6.6.1, with our DFT code for the band edges and the permittivity, and pydefect 0.10.1 for the correction", "known_error": "This sort of defect wasn't checked systematically, but donors' levels deeper than 0.1 eV were 0.4 eV from measured ones on average, and anion vacancies' 0.6 eV; any level at which the 4f shell of Gd gains or loses an electron is missing, and so is any charge that needs one; formation energies were 0.5 eV off for Schottky and Frenkel pairs, nearly all in halides, and a like calculation of neutral oxygen vacancies was 0.8 eV off."}, "notes": ["Only the nearest neighbours are listed, so longer bonds may be left out.", "The remaining notes are on the crystal's structure and ground state.", "The gap of a halide in r²SCAN is typically 25 to 35% too narrow, by our tests."], "caution": "Some of these results are doubtful; see the notes after them.", "values": {"stable_charges": null, "transition_levels": null}, "structure": {"cell": {"a": 8.622}, "sites": [["Ca", "4a", 0, 0, 0], ["Pb", "4b", 0.5, 0.5, 0.5], ["F", "24e", 0.2603, 0, 0]], "relaxed_in": "r²SCAN", "starting_structure": "a calculated one from the Materials Project"}, "ground_state": {"method": "r²SCAN", "program": "our DFT code", "energy_above_hull_meV_per_atom": 8, "magnetic_order": "none"}, "notes_on_the_results": {"notes": ["Charges from +1 to −3 were calculated, in a supercell of 48 atoms whose images lie 10.6 Å apart. There, at one mean-value k-point, away from Γ, VASP relaxed 16 defect structures with PBEsol, and then, with r²SCAN, the best at each charge that the defect held. A relaxation stops, often at its first step in the second functional, once it is predicted to gain under 4 meV more in the first or 8 meV in the second, and that gain is counted. One that runs out of steps may have up to 50 meV left. The size correction (after Kumagai and Oba) uses a static permittivity of 5.1.", "The band edges are HSE06's, by our DFT code, 6.0 eV apart. Aligned by the mean electrostatic potential, HSE06's valence-band top lies 1.12 eV below r²SCAN's, and its conduction-band bottom 0.37 eV above r²SCAN's, whose gap is 4.49 eV with the supercell's settings. These values leave out spin–orbit coupling, which widens the ground state's gap by 0.02 eV. Unless it is said below, a deep level stays put while those edges move, so its depth changes by that edge's shift.", "The defect's levels aren't settled, since at a charge of −2 and −3 the whole cell rearranged. Started from the same rearrangement, the perfect supercell gains nothing that matters in PBEsol, so the rearrangement is the defect's own, and reaches too far for this cell.", "The study goes on without counting those runs of the defect, so none of the numbers below is settled. That leaves no calculated state at a charge of −2 and −3, though one there may be stable. It may lie far lower, so any formation energy below may be far too high, and any charge beyond those that were calculated is a guess. As the Fermi level rises through the gap, the defect's charge goes from +1 to 0. (+1/0) lies 3.95 eV above the valence-band top and 2.04 eV below the conduction-band bottom: its electron traps itself on a single Pb (one with 6 F neighbours). That comes from the closed shell's own orbital, counted from the band edge, which avoids the self-interaction that spreads such a carrier. This level moves with that edge, so HSE06's shift is no part of its depth. In our tests an electron that spreads this far over its neighbours came out up to 1 eV deeper than in HSE06, where that charge often wasn't stable.", "At a charge of +1, it has 6 F at 2.21 Å, where Ca had 6 F at 2.24 Å. At a charge of 0 the defect has the trapped electron. 40% of its orbital is on one Pb, with 55% in all on six F nearby. The Pb's 6 bonds to F, of 2.06 to 2.12 Å, lengthen by between 0.11 and 0.17 Å.", "Formation energy, not settled: −0.11 eV with the Fermi level in mid-gap (−3.11 eV at the valence-band top and 0.84 eV at the conduction-band bottom), with chemical potentials, counted from the elements at 0 K, of −14.64 eV for Gd and −10.88 eV for Ca, in equilibrium with solid PbF₄ from OQMD, solid Ca₅Pb₃F₂₂ (structure by analogy), solid PbF₃ from our own calculations and solid Pb₃GdF₁₅ (structure by analogy). By these energies the crystal can't form from F₂ at 1000 K and 1 bar (−1.09 eV for F), so, of the growths that its competing phases allow, the one that needs the least of that gas is taken, whether or not it is the best. Where the energy is below zero, the defect would form until it had moved the Fermi level. These energies put the crystal 8 meV per atom above its competing phases of other formulas, which is within the functional's error, so it is taken as level with them, which narrows the chemical potentials' range or fixes them.", "At a charge of 0 the defect can capture a hole from the valence-band top, which frees 3.95 eV. Its luminescence isn't settled, since its levels aren't, so these numbers are only for information. The atoms then move, by 1.9 amu^½ Å in mass-weighted distance, and give 1.61 eV to phonons, so the emission peaks at 2.34 eV. Of that relaxation, 0.54 eV is the correction for the cell's size, mostly for the ions' polarisation beyond it. The motion and its forces are only those within the cell. By the forces that set off that motion, the phonons' mean energy is 64 meV, and so the Huang–Rhys factor is 25. That makes the band 0.76 eV wide at half its height in the cold, and 0.82 eV at 300 K. The two states' parabolas cross 0.85 eV up, which is the classical barrier to capture without light. Any error in HSE06's gap passes into these energies.", "At a charge of −3 at least one starting structure didn't settle, or rearranged the whole cell, and is left out. The 4f electrons of Gd are held in the core, so any band edge, level or trapping that they would bring is left out. At a charge of −1 the extra electrons spread widely from each of the search's usual starting structures that settled in PBEsol, whose conduction band lies too low. So three distorted starting structures were relaxed again at a k-point where that band lies 0.14 eV higher. None gave a settled structure with those electrons localised in the gap. A DX centre isn't ruled out.", "These further numbers aren't settled. States at a charge of −2 and −3 aren't counted, since the whole cell rearranged. If they are counted, then by r²SCAN's own states, at +1, −1, −2 and −3, without the trapped one, (+1/−3) lies 1.03 eV below the conduction-band bottom, and the uncounted state at a charge of −2 misses being stable by 1.02 eV.", "Another form of this crystal is 4 meV per atom lower, so this one may be unstable to a distortion that this supercell can't hold."]}, "run_times": {"this_property": ["Our DFT code, HSE06 single point with band energies (8 atoms, 3×3×3 k-mesh, bands at 2 k-points): 14 s on 16 vCPUs (AMD EPYC).", "Our DFT code, r²SCAN single point with band energies (8 atoms, 5×5×5 k-mesh, bands at 4 k-points): 5 s on 4 vCPUs (AMD EPYC).", "Our DFT code, r²SCAN DFPT Γ-point phonons, permittivity and Born charges with their ground state (8 atoms, 4×4×4 k-mesh, further k-points of its own for the field's response): 27 s on 4 vCPUs (AMD EPYC).", "pydefect, finite-size charge corrections, 26 runs: 2 to 3 s each on 4 vCPUs (AMD EPYC), summing to 63 s.", "Its runs, timed or not, include those on the perfect crystal, and any on an element, but not those behind its hull of competing phases."]}}